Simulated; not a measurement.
{"formula": "Hf3AgN", "space_group": "Cmcm", "property": "Bader charges", "method": {"name": "r²SCAN, with Bader's analysis of the density", "program": "our DFT code", "known_error": "In our tests on over 100 crystals, our DFT code's and VASP's mean charges of an element differed by 0.01 e in the median, and by about 0.3 e at most, in perchlorates, where our DFT code's match a calculation with all the electrons."}, "notes": ["Sites are numbered by element in the order of the structure's list, and are given only where an element's atoms differ by 0.05 e or more.", "A Bader charge is not an oxidation state: in a salt it's usually smaller, and in an alloy it also counts how the atoms share the space.", "Our own script averages the atoms' charges, and gives any maximum of the density on a bond between two like atoms of a non-metal or metalloid to those atoms.", "Electrons between the atoms, as in an electride, count as an atom's unless the density has a maximum there.", "The values leave out spin–orbit coupling."], "structure": {"cell": {"a": 3.298, "b": 11.473, "c": 8.948}, "sites": [["Hf", "4c", 0, 0.0435, 0.25], ["Hf", "8f", 0, 0.3742, 0.0454], ["Ag", "4c", 0, 0.7489, 0.25], ["N", "4a", 0, 0, 0]], "relaxed_in": "r²SCAN", "starting_structure": "a calculated one from the Open Quantum Materials Database"}, "values": {"mean_charges_e": {"Hf": 1.3, "Ag": -1.84, "N": -2.05}, "charges_of_unlike_sites_e": {"Hf1": 1.13, "Hf2": 1.38}, "mean_basin_volumes_Å3": {"Hf": 15.8, "Ag": 25.1, "N": 12.1}}, "ground_state": {"method": "r²SCAN", "program": "our DFT code", "energy_above_hull_meV_per_atom": 13, "magnetic_order": "none"}, "run_times": {"this_property": ["Our DFT code, r²SCAN single point with Bader charges (10 atoms, 600 k-points): 55 s on 4 vCPUs (AMD EPYC)."]}}